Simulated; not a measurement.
{"formula": "Hg3Tl4O2", "space_group": "C2/m", "property": "orbital make-up of the electronic states", "method": {"name": "r²SCAN+rVV10, with Löwdin's projections of the states", "program": "our DFT code", "known_error": "In our tests on 61 crystals, our DFT code and VASP agreed within 0.05 eV on a centre and 1 point on a share nine times in ten, but another choice of orbitals often changes a share by 10 to 60% of itself, and typically moves a centre by 0.1 eV, or by 0.3 for an early metal's d and 0.7 for a metal's p."}, "notes": ["Our DFT code projects the states on free atoms' orbitals, made orthogonal by Löwdin's method, and our own script averages over energy, so counts and shares are approximate.", "A shell's centre is the mean energy of the middle 80% of its filled states, over all its element's atoms, and its marks are the means around their 10% and 90% points. Its count includes its share of the bonds, so a formally empty shell has one too.", "What a shell has below the lowest energy that is counted, as in the 2s bands of N, O and F, is left out, so its count can be short.", "Energies are from the Fermi level, and states are counted down to −12 eV, or −17 for Hg 5d and Tl 6s. A shell may have gaps between its marks, so its centre is a mean and needn't be a level. Weight in a distant band can pull a mark far out, and the centre too.", "Densities of states are of both spins, and are converged to about 5%, except beside narrow peaks and in dips. Those at the Fermi level are averaged over about 0.1 eV, so beside a steep edge they take in its tail.", "The rest of the states lies in shells that aren't named, such as most elements' outer s, or in no orbital, as between the atoms. Most metals' empty p shells aren't projected on, so their neighbours' counts and shares take in part of that weight.", "These states are calculated without spin–orbit coupling, which would split Hg 5d and Tl 6p."], "caution": "The crystal's structure or ground state is in some doubt; see the notes after the results.", "values": {"filled_shells": {"Hg 5d": {"electrons_per_atom": 9.9, "centre_eV": -6.82, "lower_mark_eV": -7.2, "upper_mark_eV": -6.4}, "Tl 6s": {"electrons_per_atom": 1.6, "centre_eV": -4.88, "lower_mark_eV": -7.6, "upper_mark_eV": -0.9}, "Tl 6p": {"electrons_per_atom": 1.3, "centre_eV": -3.38, "lower_mark_eV": -7.0, "upper_mark_eV": -0.8}, "O 2p": {"electrons_per_atom": 4.9, "centre_eV": -2.88, "lower_mark_eV": -6.5, "upper_mark_eV": -1.1}}, "states_at_the_fermi_level_per_eV_per_atom": 0.032, "mean_states_per_eV_per_atom_in_ranges_from_the_fermi_level": {"−1.5 to 0 eV": 0.34, "−0.3 to 0 eV": 0.098, "0 to 0.3 eV": 0.092, "0 to 1.5 eV": 0.23}, "shares_at_the_fermi_level_percent": {"Tl 6p": 38, "Tl 6s": 24, "O 2p": 14, "Hg 5d": 1, "the rest": 23}, "states_at_the_fermi_level_per_eV_per_atom_of_its_element": {"Hg 5d": 0.001, "Tl 6s": 0.017, "Tl 6p": 0.027, "O 2p": 0.021}}, "structure": {"cell": {"a": 16.486, "b": 3.46, "c": 8.197, "beta": 106.58}, "sites": [["Hg", "2a", 0, 0, 0], ["Hg", "4i", 0.1537, 0, 0.4955], ["Tl", "4i", 0.203, 0, 0.1429], ["Tl", "4i", 0.4455, 0, 0.2831], ["O", "4i", 0.3281, 0, 0.0612]], "relaxed_in": "r²SCAN+rVV10", "starting_structure": "a calculated one from the Alexandria database"}, "ground_state": {"method": "r²SCAN+rVV10", "program": "our DFT code", "energy_above_hull_meV_per_atom": 88, "magnetic_order": "none"}, "notes_on_the_results": {"notes": ["Within 1.5 eV of the Fermi level the density of states, per eV and atom and averaged over about 0.1 eV, is highest (0.52) at −0.90 eV. Within 1.5 eV of the Fermi level it is lowest (0.030) at −0.05 eV.", "The remaining notes are on the crystal's structure and ground state.", "The ground state's bands, in r²SCAN+rVV10, touch or overlap only slightly, and that functional can close a real gap."]}, "run_times": {"this_property": ["Our DFT code, r²SCAN+rVV10 single point with density of states (9 atoms, 324 k-points, 3,249-point k-mesh for the density of states): 99 s on 16 vCPUs (Intel Xeon)."]}}